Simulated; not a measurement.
{"formula": "Ba2YInTe5", "space_group": "Cmc2_1", "property": "relaxed structure and ground state", "method": {"name": "r²SCANh", "program": "dft", "in_general": "The crystal is relaxed with density functional theory in a plane-wave PAW code, using r²SCANh, a hybrid of r²SCAN with a tenth of exact exchange, with spin. DFT starts from a learned potential's guess (PET-MAD or PET-OMat) where that lies near the starting structure, and from the starting structure too where the guess goes far. A few collinear magnetic orders are tried wherever a moment survives, and the relaxation keeps the starting symmetry unless such an order lowers it. All this is at 0 K, for perfectly ordered crystals, without zero-point energy, spin–orbit coupling, a Hubbard U or long-range dispersion forces. Here r²SCAN relaxes each crystal first and searches its magnetic orders. r²SCANh then relaxes it again on a coarser k-mesh, and its energy is corrected to the usual mesh by the change that r²SCAN shows between the two. That leaves an error of about 2 meV per atom in an insulator, and up to 20 in a metal. Where both functionals give a crystal no moments and a gap of over 0.15 eV, and r²SCAN shows that the coarser mesh displaces its structure, that is corrected in the same way.", "caveats": ["Spin–orbit coupling, which is left out, may narrow this gap. In our tests on 257 tellurides, pooled over methods from PBE and r²SCAN to hybrids and G₀W₀, it took 0.2 eV off the gap in the median, and up to 0.6."]}, "structure": {"cell": {"a": 4.56, "b": 20.437, "c": 14.343}, "sites": [["Ba", "4a", 0, 0.1196, 0], ["Ba", "4a", 0, 0.1301, 0.3647], ["Y", "4a", 0, 0.2084, 0.6617], ["In", "4a", 0, 0.4425, 0.249], ["Te", "4a", 0, 0.0496, 0.6337], ["Te", "4a", 0, 0.292, 0.0195], ["Te", "4a", 0, 0.3097, 0.3139], ["Te", "4a", 0, 0.3546, 0.68], ["Te", "4a", 0, 0.4965, 0.918]], "relaxed_in": "r²SCANh", "starting_structure": "a measured one from the Crystallography Open Database", "before_relaxation": {"space_group": "Cmc2_1", "cell": {"a": 4.514, "b": 20.087, "c": 14.093}, "sites": [["Ba", "4a", 0, 0.119, 0], ["Ba", "4a", 0, 0.1306, 0.3666], ["Y", "4a", 0, 0.2092, 0.6642], ["In", "4a", 0, 0.4444, 0.2483], ["Te", "4a", 0, 0.0492, 0.6314], ["Te", "4a", 0, 0.292, 0.0205], ["Te", "4a", 0, 0.31, 0.3173], ["Te", "4a", 0, 0.3569, 0.6813], ["Te", "4a", 0, 0.4957, 0.9205]]}}, "values": {"volume_Å3_per_atom": 37.13, "density_g_per_cm3": 5.55, "formation_energy_eV_per_atom": -1.633, "band_gap_eV": 1.6, "least_direct_gap_eV": 1.6, "magnetic_order": "none"}, "measured": ["Measured at 153 K: a = 4.514 Å, b = 20.087 Å and c = 14.093 Å (Yin et al., Inorganic Chemistry, 2012; COD 4330894). The relaxed volume is 4.6% larger. In the measured cell, the relaxed fractional coordinates put every atom within 0.05 Å of its measured place."], "notes_on_the_results": {"notes": ["Relaxed Ba₂YInTe₅: space group Cmc2_1, 18 atoms in the primitive cell, 37.13 Å³ per atom, 5.55 g/cm³", "Neighbours: Ba1 has 8 Te at 3.48 to 3.95 Å. Ba2 has 8 Te (7 at 3.51 to 3.74 and 1 at 4.19 Å) [1 more Te at 4.95 Å]. Y has 6 Te at 3.00 to 3.27 Å [YTe₆ octahedron, angles 85 to 96°]. In has 4 Te (1 at 2.72, 2 at 2.82 and 1 at 2.87 Å) [InTe₄, with angles of 98, 104, 108 and 120°]. Te1 has 2 In at 2.82 Å (108° apart), 1 Y at 3.27 Å and 2 Ba at 3.95 and 4.19 Å. Te2 has 2 Y at 3.06 Å (96° apart) and 3 Ba (1 at 3.53 and 2 at 3.56 Å). Te3 has 1 In at 2.87 Å, 2 Y at 3.18 Å and 3 Ba (1 at 3.74 and 2 at 3.80 Å). Te4 has 1 Y at 3.00 Å and 4 Ba (2 at 3.48 and 2 at 3.51 Å). Te5 has 1 In at 2.72 Å and 4 Ba (2 at 3.53 and 2 at 3.59 Å).", "Formation energy: −1.633 eV per atom, from bcc Ba (space group Im-3m), hcp Y (space group P6_3/mmc, ferromagnetic in the lowest state that our search found in r²SCANh, unlike the real metal; the moments lower it by about 75 meV per atom), tetragonal In (space group I4/mmm) and trigonal Te (space group P3_121).", "Magnetism: no moments.", "r²SCAN had relaxed the crystal to 37.19 Å³ per atom.", "Band gap (r²SCANh): 1.60 eV, direct, at Γ. Spin–orbit coupling, which is left out, may narrow this gap. In our tests on 257 tellurides, pooled over methods from PBE and r²SCAN to hybrids and G₀W₀, it took 0.2 eV off the gap in the median, and up to 0.6. On this structure r²SCAN's gap is 1.14 eV, and direct."]}, "run_times": {"this_calculation": ["r²SCAN single point, 2 runs (18 atoms): 16 s (10 k-points) and 35 s (20 k-points, spin-polarised) on 4 vCPUs (AMD EPYC).", "r²SCAN single point (18 atoms, 80 k-points): 20 s on 16 vCPUs (AMD EPYC).", "r²SCAN relaxation, 2 runs (18 atoms): 37 s (81 k-points, 3 steps) and 61 s (20 k-points, 8 steps) on 16 vCPUs (Intel Xeon).", "r²SCANh relaxation (18 atoms, 10 k-points, 6 steps): 45 s on 32 vCPUs (AMD EPYC).", "r²SCAN single point with band energies (18 atoms, 20 k-points, bands at 26 k-points): 22 s on 16 vCPUs (AMD EPYC).", "r²SCAN single point with band energies (18 atoms, 20 k-points, bands at 4 k-points): 27 s on 4 vCPUs (AMD EPYC).", "r²SCANh single point (18 atoms, 24 k-points): 21 s on 32 vCPUs (AMD EPYC).", "Together these used 78 vCPU-minutes."]}}